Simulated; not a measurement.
{"formula": "GdBiCuO4", "space_group": "I4mm", "property": "one free layer's structure and bands, and the energy to peel it off the crystal", "method": {"name": "r²SCAN+rVV10", "program": "dft", "known_error": "Layers with moments or a Hubbard U are all but untested against measurement, and in our tests of r²SCAN+rVV10 on others its exfoliation energies lay within the wide scatter of measurements for three crystals and 35% under the one measurement for a fourth, and of gapless layers only graphene has been compared, whose work function it put 0.3 eV too low."}, "notes": ["The layer is polar, so its work functions are for its lower face and then its upper one, by the heights in its structure.", "The layer's values leave out spin–orbit coupling.", "The free layer keeps the order of spins that it has within the crystal, and no other was tried.", "Without a Hubbard U, r²SCAN can turn an insulating oxide or halide with moments into a metal, so the real layer may have a gap.", "The layer was relaxed with about 14 Å of vacuum between its images, keeping its symmetry, and wasn't tested for distortions or unstable vibrations. Its cell is converged to about 0.3% by its stress, with any steps made between relaxations in fixed cells.", "The space group and the ground state are the bulk crystal's, as are the sizes of the errors in the later notes, though their warnings about the method hold for the layer too.", "The remaining notes are on the crystal's structure and ground state.", "r²SCAN binds monovalent Cu in oxides too weakly against divalent Cu and the metal, by about 0.1 eV for each Cu atom in our test against measurement. So it makes Cu₂O unstable against CuO and Cu, though the real one is stable.", "Without a U, the gap in r²SCAN+rVV10 of a compound with moments on an open d shell can be several times too narrow.", "r²SCAN+rVV10 can choose the wrong magnetic order, or give one to a crystal that really has none."], "caution": "Some of these results are doubtful; see the notes after them.", "values": {"exfoliation_energy_meV_per_Å2": 81.3, "exfoliation_energy_meV_per_atom": 175, "exfoliation_energy_without_relaxing_the_layer_meV_per_Å2": 135.3, "layer_band_gap_eV": 0.0, "layer_states_at_fermi_level_per_eV_per_atom": 0.11, "layer_band_overlap_eV": 0.37, "layer_work_function_eV": [5.48, 2.62], "layer_step_in_vacuum_level_eV": 2.86, "layer_magnetic_order": "antiferromagnetic", "layer_thickness_between_outermost_nuclei_Å": 4.16, "layer_strain_when_freed_percent": {"least": -0.6, "greatest": -0.5}, "layer_spacing_in_the_crystal_Å": 6.2, "shortest_contact_between_layers_Å": 2.94}, "structure": {"free_layer": {"layer_group_in_its_standard_setting": "p4mm", "cell": {"a": 5.453, "b": 5.453, "gamma": 90.0}, "columns": ["element", "x", "y", "height_Å", "moment_within_its_sphere_μB"], "atoms": [["Gd", 0.0, 0.5, -0.577, -6.84], ["Gd", 0.5, 0.0, -0.577, 6.84], ["Bi", 0.0, 0.0, 2.08, 0.0], ["Bi", 0.5, 0.5, 2.08, 0.0], ["Cu", 0.0, 0.0, -2.08, -0.47], ["Cu", 0.5, 0.5, -2.08, 0.47], ["O", 0.25, 0.25, -1.788, 0.0], ["O", 0.25, 0.75, -1.788, 0.0], ["O", 0.75, 0.25, -1.788, 0.0], ["O", 0.75, 0.75, -1.788, 0.0], ["O", 0.25, 0.25, 1.092, 0.0], ["O", 0.25, 0.75, 1.092, 0.0], ["O", 0.75, 0.25, 1.092, 0.0], ["O", 0.75, 0.75, 1.092, 0.0]], "relaxed_in": "r²SCAN+rVV10"}, "bulk_crystal": {"cell": {"a": 3.877, "c": 12.405}, "sites": [["Gd", "2a", 0, 0, 0], ["Bi", "2a", 0, 0, 0.2991], ["Cu", "2a", 0, 0, 0.6309], ["O", "4b", 0, 0.5, 0.1205], ["O", "4b", 0, 0.5, 0.3903]], "relaxed_in": "r²SCAN+rVV10", "starting_structure": "a calculated one, made by putting other elements into a structure from the Materials Project or the Crystallography Open Database and relaxing it with the learned potential PET-OMat"}}, "ground_state": {"method": "r²SCAN+rVV10", "program": "dft", "energy_above_hull_meV_per_atom": 26, "magnetic_order": "antiferromagnetic"}, "notes_on_the_results": {"notes": ["The layer's bands overlap only slightly, and the method makes gaps too narrow, so the real layer may have one.", "The cell given is the layer's magnetic one, with 2 times the area of its chemical cell.", "The layer's energy falls unusually far as it relaxes. That may mean that its electrons have settled in another state than the crystal's, and then its values are false.", "The shortest contact between the crystal's layers is Bi–O, which may be partly a chemical bond, unlike those in the van der Waals crystals of our tests.", "The longer bonds between the layers would make the crystal count as three-dimensional if all were about 0.1 Å shorter, so calling it layered says little about how firmly the layers hold."]}, "run_times": {"this_property": ["r²SCAN+rVV10 single point, 4 runs (14 atoms, spin-polarised): from 13 s (6×6×6 k-mesh) to 30 s (36 k-points, cell with vacuum) on 16 vCPUs, summing to 94 s.", "r²SCAN+rVV10 relaxation in a fixed cell, 4 runs (14 atoms, 36 k-points, spin-polarised, cell with vacuum): from 14 s to 39 s (both of those: 5 steps) on 16 vCPUs, summing to 1.8 min.", "r²SCAN+rVV10 single point with band energies, 2 runs (14 atoms, 100 k-points, spin-polarised, cell with vacuum): 54 s (bands at 32 k-points) and 93 s (bands at 116 k-points) on 16 vCPUs (Intel Xeon).", "Together these used 94 vCPU-minutes."]}}